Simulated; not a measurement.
{"material": "amorphous SiO₂/largely crystalline HfO₂ with an oxide layer of 75% Ta and 25% Ce", "family": "dipole layers between amorphous silica and largely crystalline hafnia", "design": {"dopant": "Ce", "codopant": "Ta", "share": 75}, "added_cations_1e14_per_cm2": {"Ce": 1.81, "Ta": 5.44}, "method": "Learned potentials made this structure. NEP89 quenched the two films, and PET-MAD relaxed them, and then, with every mass set to 25 u, melted the middle of the stack at 5000 K, held it at 3200 K for 4.5 ps, cooled it to 1400 K in 9 ps and then to 100 K, and relaxed it. r²SCAN at 500 eV (PAW, Γ point, dipole correction) then relaxed it for up to 12 steps, towards 0.12 eV/Å. Atoms tagged 0 stayed where the potentials put them, and those tagged 2 moved as one body. The undoped stacks' and crystalline oxides' values were calculated beforehand in the DFT code, with the same PAW files. A threshold shift is the vacuum step of a blank, which is the same stack with a layer of HfO₂, less this stack's.", "check_against_measurements": "This method missed its check: for six elements, differences between mean shifts were 0.32 V off, where 0.25 was allowed and predicting no change gives 0.44. That supports a large change's direction, and not its size. The other quantities are unchecked. No measured shift was compared for Ce.", "limits": "There is no silicon channel, gate metal or fixed charge, and the layer was put at the interface by hand. The potentials have no explicit long-range electrostatics. PET-MAD's energies favour large dipoles more than r²SCAN's do, so it probably exaggerates differences between layers. The slab's free faces can set its gap. The melt's height is fixed by an assumed volume for each oxide, which the added thickness mostly repeats.", "note": "This is one small glass. Its step scatters from glass to glass by 0.6 to 1.2 V, depending on the layer, so only the mean of many is a prediction. A state's shares are as the DFT code divides it among the atoms, and another division would give other shares.", "zero_of_the_shifts": "The blank only adds HfO₂ to HfO₂, which should shift nothing, yet its vacuum step lies 0.26 ± 0.05 V from that of the stack with no layer, for an unknown cause. So the zero of these shifts is unsure by about that much, and those from the blank were mostly more negative than the measured ones.", "threshold_shift_of_all_cells_V": {"mean": -0.377, "standard_error": 0.063, "cells": 125, "mean_from_the_stack_with_no_layer": -0.113}, "r2SCAN": {"vacuum_step_hafnia_less_silica_eV": -1.779, "slab_gap_eV": 1.615, "highest_filled_state_shares": {"O": 0.94, "Si": 0.0, "Hf": 0.03, "Ce": 0.0, "Ta": 0.03}, "lowest_empty_state_shares": {"O": 0.04, "Si": 0.0, "Hf": 0.0, "Ce": 0.95, "Ta": 0.0}, "threshold_shift_V": 0.549, "largest_force_left_eV_per_angstrom": 0.113, "dopants": {"Ce": {"effective_coordination_number": 5.34, "oxygen_bond_angstrom": 2.26, "share_of_its_oxygens_on_Si": 0.08, "share_of_its_oxygens_on_Hf": 0.75}, "Ta": {"effective_coordination_number": 4.79, "oxygen_bond_angstrom": 1.929, "share_of_its_oxygens_on_Si": 0.11, "share_of_its_oxygens_on_Hf": 0.7}}, "Si_O_Si_bridges": 45, "oxygens_on_one_Si": 6, "O_O_bonds": 0}, "structure_from_the_learned_potentials": {"cell_angstrom": [10.5, 10.5, 30.0], "elements": "O Si O O Si Si O O O O O Si O Si O Si O O Si O O O O Si Si O Si O Si O Si O O O Si Si O O Si O O O Si O Si O Si Si Si O O O Si Si O O O Si O O O O O O O Si O O O O O O O O O Hf Hf O O O O O O O O Hf O O O O O O O Hf O O O O O O Hf Hf O O O O Hf O Hf Hf O O O Hf Hf O O O O Hf O O O Hf O Hf O O O Hf Hf Hf O Hf O Hf O Hf Hf Hf Hf O O Hf O O O Ce O Ta O O O Ta O O O O O O Ce Ta O O Ta O Ta O O O Ta", "tags": "100000110010011000101101101111001010101110010001001100001110001000001010212211122222122112221212211112211111122111121221112122222222221111221111111111111111111111111111111", "positions_angstrom": [[8.351, 9.386, 9.849], [5.124, 1.172, 6.41], [5.323, 3.706, 8.748], [8.865, 1.651, 6.112], [7.66, 2.62, 6.631], [10.136, 1.412, 7.083], [7.443, 1.99, 12.577], [3.344, 0.405, 10.676], [8.237, 4.099, 6.379], [4.528, 6.225, 8.754], [7.264, 8.017, 12.199], [8.641, 9.618, 8.239], [7.549, 8.554, 5.388], [2.137, 1.23, 11.385], [2.593, 2.663, 11.933], [0.167, 6.698, 8.774], [8.772, 8.165, 7.537], [3.753, 8.69, 9.215], [2.758, 9.887, 9.546], [9.89, 0.076, 7.961], [0.786, 4.0, 10.498], [0.926, 1.635, 16.652], [0.75, 8.021, 7.977], [0.956, 8.12, 11.147], [0.193, 10.156, 13.006], [2.434, 0.303, 8.273], [7.118, 8.906, 10.828], [10.484, 7.097, 10.318], [2.248, 4.093, 11.253], [3.308, 4.365, 10.1], [5.025, 7.752, 8.798], [9.002, 6.321, 5.569], [5.921, 1.984, 10.505], [10.246, 2.674, 8.111], [9.022, 2.036, 12.256], [6.013, 2.256, 8.944], [9.499, 0.485, 12.323], [3.163, 4.462, 7.35], [0.032, 2.711, 9.802], [2.522, 5.134, 12.445], [6.382, 10.194, 11.485], [3.552, 1.296, 6.029], [1.809, 5.321, 7.048], [1.614, 0.354, 12.63], [9.44, 5.14, 6.597], [1.423, 5.681, 8.601], [2.34, 0.419, 6.664], [2.997, 6.646, 12.848], [8.935, 7.883, 5.929], [7.305, 10.165, 7.515], [1.371, 9.318, 10.155], [9.768, 2.866, 13.42], [4.047, 4.688, 8.742], [1.264, 8.144, 6.428], [5.156, 1.198, 8.047], [0.493, 4.634, 6.328], [6.17, 8.001, 9.89], [6.196, 1.243, 11.9], [9.177, 2.552, 10.698], [9.471, 5.82, 8.075], [0.996, 1.225, 6.258], [10.416, 8.448, 5.525], [2.204, 6.949, 14.222], [2.024, 6.709, 6.182], [6.22, 2.295, 5.919], [6.49, 9.203, 6.467], [7.465, 2.416, 8.236], [5.609, 8.139, 7.322], [2.368, 7.525, 11.637], [2.268, 9.375, 6.141], [0.999, 1.48, 10.235], [5.518, 10.246, 5.732], [4.358, 4.959, 24.562], [3.95, 2.829, 19.972], [6.842, 10.208, 22.794], [8.317, 3.209, 24.181], [6.872, 6.591, 20.464], [3.145, 6.871, 16.811], [9.943, 6.158, 14.908], [1.592, 3.205, 22.796], [4.36, 8.457, 24.559], [6.839, 3.21, 22.799], [9.565, 3.217, 22.594], [4.36, 1.458, 24.559], [0.623, 6.792, 19.069], [5.727, 4.959, 23.089], [4.318, 10.21, 22.602], [1.007, 10.046, 18.632], [1.107, 8.499, 21.071], [1.592, 6.705, 22.798], [1.918, 1.453, 24.609], [9.612, 1.461, 24.548], [9.334, 10.08, 17.153], [0.479, 4.956, 23.081], [5.808, 4.827, 20.989], [7.172, 8.46, 24.61], [1.917, 4.953, 24.611], [1.227, 1.438, 20.846], [3.874, 10.431, 19.726], [9.115, 9.593, 19.714], [9.696, 5.297, 19.439], [0.482, 8.454, 23.078], [4.314, 6.711, 22.603], [8.247, 5.061, 20.875], [8.542, 7.018, 19.456], [7.894, 4.428, 15.608], [7.226, 9.755, 16.691], [3.176, 1.911, 15.201], [0.882, 10.079, 16.392], [0.482, 1.455, 23.078], [7.173, 1.458, 24.609], [8.14, 7.876, 16.994], [0.165, 10.119, 14.597], [7.495, 10.253, 20.604], [2.117, 3.298, 20.491], [1.918, 8.457, 24.609], [7.151, 9.313, 14.755], [6.841, 6.708, 22.799], [1.595, 10.206, 22.793], [1.353, 6.365, 15.831], [0.583, 8.057, 16.707], [6.254, 3.219, 18.956], [9.611, 4.961, 24.555], [7.514, 3.173, 20.609], [9.612, 8.457, 24.55], [8.318, 6.707, 24.182], [4.312, 3.214, 22.604], [9.565, 6.71, 22.594], [7.17, 4.958, 24.612], [3.063, 3.204, 24.188], [8.319, 10.207, 24.179], [5.73, 1.458, 23.087], [9.568, 10.209, 22.594], [3.065, 10.205, 24.185], [6.408, 8.49, 20.965], [5.093, 1.32, 19.084], [3.725, 1.606, 17.664], [1.973, 6.76, 20.49], [3.064, 6.704, 24.188], [5.73, 8.459, 23.087], [2.05, 10.12, 20.33], [8.847, 2.133, 16.925], [8.603, 1.464, 20.641], [9.726, 8.284, 18.328], [5.514, 8.732, 17.266], [6.806, 0.178, 18.694], [1.457, 4.322, 16.018], [9.844, 1.409, 18.695], [2.905, 9.712, 16.513], [3.731, 8.403, 17.594], [0.102, 8.659, 12.396], [9.1, 3.399, 19.241], [5.879, 0.785, 15.984], [4.545, 0.651, 14.75], [4.596, 9.343, 14.231], [1.454, 3.13, 18.654], [6.792, 6.734, 14.817], [9.46, 5.551, 17.418], [3.208, 5.186, 20.114], [6.105, 1.424, 20.97], [9.758, 3.299, 15.541], [8.381, 6.187, 15.891], [3.846, 4.197, 17.528], [5.075, 1.342, 13.081], [6.105, 8.06, 13.73], [5.7, 6.203, 18.857], [4.789, 4.558, 19.119], [3.098, 8.047, 19.389], [0.758, 4.939, 20.903], [4.581, 6.976, 13.017], [2.546, 2.808, 16.872]]}, "structure_after_r2SCAN": {"cell_angstrom": [10.5, 10.5, 30.0], "elements": "O Si O O Si Si O O O O O Si O Si O Si O O Si O O O O Si Si O Si O Si O Si O O O Si Si O O Si O O O Si O Si O Si Si Si O O O Si Si O O O Si O O O O O O O Si O O O O O O O O O Hf Hf O O O O O O O O Hf O O O O O O O Hf O O O O O O Hf Hf O O O O Hf O Hf Hf O O O Hf Hf O O O O Hf O O O Hf O Hf O O O Hf Hf Hf O Hf O Hf O Hf Hf Hf Hf O O Hf O O O Ce O Ta O O O Ta O O O O O O Ce Ta O O Ta O Ta O O O Ta", "tags": "100000110010011000101101101111001010101110010001001100001110001000001010212211122222122112221212211112211111122111121221112122222222221111221111111111111111111111111111111", "positions_angstrom": [[8.349, 9.403, 9.849], [5.124, 1.172, 6.41], [5.323, 3.706, 8.748], [8.865, 1.651, 6.112], [7.66, 2.62, 6.631], [10.136, 1.412, 7.083], [7.408, 1.965, 12.563], [3.294, 0.367, 10.701], [8.237, 4.099, 6.379], [4.528, 6.225, 8.754], [7.265, 7.989, 12.154], [8.641, 9.618, 8.239], [7.549, 8.554, 5.388], [2.07, 1.193, 11.38], [2.556, 2.62, 11.91], [0.167, 6.698, 8.774], [8.772, 8.165, 7.537], [3.753, 8.69, 9.215], [2.738, 9.869, 9.54], [9.89, 0.076, 7.961], [0.758, 3.971, 10.472], [0.554, 1.321, 16.55], [0.75, 8.021, 7.977], [0.91, 8.096, 11.117], [0.078, 10.108, 12.93], [2.434, 0.303, 8.273], [7.116, 8.913, 10.81], [10.44, 7.072, 10.305], [2.217, 4.044, 11.221], [3.293, 4.339, 10.088], [5.025, 7.752, 8.798], [9.002, 6.321, 5.569], [5.89, 1.945, 10.504], [10.246, 2.674, 8.111], [8.974, 1.98, 12.18], [6.013, 2.256, 8.944], [9.392, 0.409, 12.199], [3.163, 4.462, 7.35], [-0.001, 2.691, 9.784], [2.452, 5.08, 12.417], [6.332, 10.163, 11.502], [3.552, 1.296, 6.029], [1.809, 5.321, 7.048], [1.503, 0.32, 12.607], [9.44, 5.14, 6.597], [1.423, 5.681, 8.601], [2.34, 0.419, 6.664], [2.919, 6.582, 12.814], [8.935, 7.883, 5.929], [7.305, 10.165, 7.515], [1.345, 9.292, 10.134], [9.764, 2.732, 13.358], [4.047, 4.688, 8.742], [1.264, 8.144, 6.428], [5.156, 1.198, 8.047], [0.493, 4.634, 6.328], [6.171, 8.009, 9.876], [6.142, 1.219, 11.916], [9.126, 2.535, 10.646], [9.471, 5.82, 8.075], [0.996, 1.225, 6.258], [10.416, 8.448, 5.525], [2.175, 6.832, 14.224], [2.024, 6.709, 6.182], [6.22, 2.295, 5.919], [6.49, 9.203, 6.467], [7.465, 2.416, 8.236], [5.609, 8.139, 7.322], [2.302, 7.489, 11.629], [2.268, 9.375, 6.141], [0.946, 1.449, 10.224], [5.518, 10.246, 5.732], [3.989, 4.509, 24.265], [3.689, 2.38, 19.672], [6.473, 9.758, 22.498], [7.948, 2.759, 23.884], [6.642, 6.156, 20.188], [2.881, 6.636, 16.908], [9.812, 6.031, 14.771], [1.223, 2.755, 22.499], [3.991, 8.007, 24.262], [6.47, 2.76, 22.502], [9.196, 2.767, 22.297], [3.991, 1.008, 24.262], [0.402, 6.275, 18.735], [5.358, 4.509, 22.792], [3.948, 9.76, 22.305], [0.812, 9.626, 18.479], [0.71, 8.062, 20.754], [1.223, 6.255, 22.501], [1.549, 1.003, 24.312], [9.243, 1.011, 24.251], [9.2, 9.718, 17.032], [0.11, 4.506, 22.784], [5.525, 4.39, 20.711], [6.803, 8.01, 24.313], [1.548, 4.503, 24.314], [1.035, 0.965, 20.56], [3.69, 9.851, 19.118], [8.832, 9.213, 19.516], [9.439, 4.802, 19.145], [0.113, 8.004, 22.782], [3.945, 6.261, 22.306], [7.969, 4.583, 20.572], [8.356, 6.576, 19.235], [7.664, 4.222, 15.133], [7.084, 9.498, 16.604], [2.894, 1.594, 15.034], [0.747, 9.742, 16.256], [0.113, 1.005, 22.781], [6.804, 1.008, 24.312], [7.993, 7.582, 16.821], [-0.037, 10.02, 14.51], [7.185, 9.841, 20.393], [1.872, 2.856, 20.261], [1.549, 8.007, 24.312], [6.855, 9.393, 14.637], [6.472, 6.258, 22.502], [1.226, 9.756, 22.496], [1.256, 6.114, 15.751], [0.365, 7.763, 16.536], [5.948, 2.819, 18.63], [9.242, 4.511, 24.258], [7.171, 2.736, 20.316], [9.243, 8.007, 24.253], [7.949, 6.257, 23.886], [3.943, 2.764, 22.307], [9.196, 6.26, 22.297], [6.801, 4.508, 24.315], [2.694, 2.754, 23.891], [7.95, 9.757, 23.882], [5.36, 1.008, 22.79], [9.199, 9.759, 22.297], [2.696, 9.755, 23.888], [6.127, 8.044, 20.682], [4.84, 0.952, 18.6], [3.178, 1.272, 17.537], [1.658, 6.306, 20.256], [2.695, 6.254, 23.891], [5.361, 8.009, 22.79], [1.904, 9.6, 20.122], [8.389, 1.555, 16.648], [8.299, 1.056, 20.464], [9.56, 7.911, 18.201], [5.359, 8.384, 17.104], [6.635, -0.176, 18.49], [1.134, 4.061, 15.871], [9.566, 0.955, 18.534], [2.749, 9.362, 16.384], [3.603, 8.205, 17.607], [0.028, 8.607, 12.348], [8.744, 2.924, 18.919], [5.432, 0.546, 16.274], [4.393, 0.478, 14.716], [4.366, 9.247, 14.05], [1.072, 2.891, 18.477], [6.66, 6.711, 14.646], [9.077, 5.035, 17.141], [2.923, 4.746, 19.897], [5.742, 0.968, 20.639], [9.342, 2.931, 15.479], [8.214, 5.939, 15.635], [3.555, 3.839, 17.267], [5.068, 1.296, 13.143], [5.975, 8.023, 13.574], [5.46, 5.788, 18.604], [4.486, 4.172, 18.86], [2.857, 7.648, 19.414], [0.44, 4.485, 20.658], [4.513, 6.895, 12.889], [2.148, 2.516, 16.666]]}, "run_times": ["melt and quench of 2 cells with the learned potential PET-MAD, 64 runs (171 atoms): 2,213 to 5,624 s each on 4 vCPUs (AMD EPYC, Intel Xeon).", "r²SCAN relaxation, 128 runs (171 atoms): 453 to 12,162 s each on 16 vCPUs (AMD EPYC, Intel Xeon).", "HSE06 single point, 4 runs (171 atoms): 829 to 1,451 s each on 16 vCPUs (Intel Xeon)."]}